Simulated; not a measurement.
{"material": "amorphous SiO₂/largely crystalline HfO₂ with an oxide layer of 75% P and 25% La", "family": "dipole layers between amorphous silica and largely crystalline hafnia", "design": {"dopant": "La", "codopant": "P", "share": 75}, "added_cations_1e14_per_cm2": {"La": 1.81, "P": 5.44}, "method": "Learned potentials made this structure. NEP89 quenched the two films, and PET-MAD relaxed them, and then, with every mass set to 25 u, melted the middle of the stack at 5000 K, held it at 3200 K for 4.5 ps, cooled it to 1400 K in 9 ps and then to 100 K, and relaxed it. r²SCAN at 500 eV (PAW, Γ point, dipole correction) then relaxed it for up to 12 steps, towards 0.12 eV/Å. Atoms tagged 0 stayed where the potentials put them, and those tagged 2 moved as one body. The undoped stacks' and crystalline oxides' values were calculated beforehand in the DFT code, with the same PAW files. A threshold shift is the vacuum step of a blank, which is the same stack with a layer of HfO₂, less this stack's. In trials with P alone, no chain of bonds joined the silica to the hafnia in 3 of 16 cells. The shift of such a cell is that of two separate faces with the oxide between them, and not of a bonded gate stack.", "check_against_measurements": "This method missed its check: for six elements, differences between mean shifts were 0.32 V off, where 0.25 was allowed and predicting no change gives 0.44. That supports a large change's direction, and not its size. The other quantities are unchecked. No measured shift was compared for P.", "limits": "There is no silicon channel, gate metal or fixed charge, and the layer was put at the interface by hand. The potentials have no explicit long-range electrostatics. PET-MAD's energies favour large dipoles more than r²SCAN's do, so it probably exaggerates differences between layers. The slab's free faces can set its gap. The melt's height is fixed by an assumed volume for each oxide, which the added thickness mostly repeats.", "note": "This is one small glass. Its step scatters from glass to glass by 0.6 to 1.2 V, depending on the layer, so only the mean of many is a prediction. A state's shares are as the DFT code divides it among the atoms, and another division would give other shares.", "zero_of_the_shifts": "The blank only adds HfO₂ to HfO₂, which should shift nothing, yet its vacuum step lies 0.26 ± 0.05 V from that of the stack with no layer, for an unknown cause. So the zero of these shifts is unsure by about that much, and those from the blank were mostly more negative than the measured ones.", "threshold_shift_of_all_cells_V": {"mean": -0.51, "standard_error": 0.103, "cells": 127, "mean_from_the_stack_with_no_layer": -0.246}, "r2SCAN": {"vacuum_step_hafnia_less_silica_eV": -3.147, "slab_gap_eV": 3.084, "highest_filled_state_shares": {"O": 0.93, "Si": 0.03, "Hf": 0.0, "P": 0.0, "La": 0.04}, "lowest_empty_state_shares": {"O": 0.4, "Si": 0.0, "Hf": 0.6, "P": 0.0, "La": 0.0}, "threshold_shift_V": 1.809, "largest_force_left_eV_per_angstrom": 0.1, "dopants": {"La": {"effective_coordination_number": 3.95, "oxygen_bond_angstrom": 2.337, "share_of_its_oxygens_on_Si": 0.43, "share_of_its_oxygens_on_Hf": 0.29}, "P": {"effective_coordination_number": 3.84, "oxygen_bond_angstrom": 1.536, "share_of_its_oxygens_on_Si": 0.05, "share_of_its_oxygens_on_Hf": 0.45}}, "Si_O_Si_bridges": 46, "oxygens_on_one_Si": 4, "O_O_bonds": 0}, "structure_from_the_learned_potentials": {"cell_angstrom": [10.5, 10.5, 31.0], "elements": "O Si O O O O Si O O O Si O O O Si O O Si O Si O Si O O O Si O Si Si O Si Si O O O O Si O O O O O Si O O O O O Si Si Si Si O O O O O O O O Si O O Si Si Si O O Si O Si O Hf O O O Hf Hf Hf O O O Hf Hf O O O Hf Hf O O Hf O O O O Hf O O Hf Hf Hf O O O O O O Hf O Hf O O O O O Hf O Hf Hf O Hf O Hf O O O O O O Hf O Hf O O O O O Hf Hf O O O O O O O P O O P O O P P P O O O La O La O O O O O P O O", "tags": "10101111011001011011101010001011110111000010000100101010010000010110110022222221112212211212111112211222112221112121212121212121221122121211121111111111111111111111111111", "positions_angstrom": [[5.024, 1.442, 13.505], [9.276, 6.598, 9.162], [0.016, 0.307, 13.064], [2.996, 5.014, 5.445], [6.528, 2.1, 11.362], [7.068, 7.798, 12.205], [10.295, 5.098, 13.007], [8.828, 1.054, 11.305], [1.563, 6.036, 7.176], [8.516, 6.279, 10.554], [8.938, 0.741, 12.929], [9.256, 2.443, 7.73], [2.486, 1.594, 9.17], [5.12, 9.463, 12.928], [8.118, 1.306, 7.619], [6.687, 10.02, 10.868], [2.58, 3.945, 13.504], [5.619, 5.34, 8.716], [1.793, 10.275, 11.018], [3.002, 0.443, 10.178], [4.692, 3.623, 12.052], [3.418, 9.474, 7.699], [1.186, 2.162, 11.509], [8.483, 7.932, 8.644], [2.62, 0.491, 13.291], [4.455, 5.193, 6.148], [5.246, 6.572, 5.786], [1.819, 4.564, 6.513], [4.162, 0.072, 13.663], [4.248, 5.209, 7.806], [1.354, 0.722, 12.268], [0.912, 3.564, 10.685], [1.171, 5.992, 12.865], [10.201, 4.232, 11.587], [0.328, 7.123, 9.109], [6.658, 5.334, 12.392], [6.655, 9.335, 12.35], [2.204, 4.525, 10.92], [0.644, 3.569, 9.017], [4.739, 2.2, 7.862], [10.146, 8.079, 6.734], [4.772, 8.794, 7.123], [7.837, 6.402, 12.028], [6.522, 4.073, 8.197], [7.016, 1.912, 6.585], [3.622, 9.763, 9.302], [6.17, 6.789, 8.244], [4.106, 1.156, 11.111], [5.922, 2.996, 7.106], [5.887, 7.631, 6.871], [7.372, 0.967, 10.596], [8.675, 8.676, 7.218], [1.755, 0.278, 16.128], [8.685, 10.321, 7.267], [8.609, 1.912, 13.969], [0.257, 4.085, 6.41], [2.465, 3.141, 7.034], [9.023, 6.119, 13.077], [2.119, 8.528, 7.552], [7.323, 1.287, 9.033], [10.026, 3.853, 7.863], [3.101, 0.407, 6.966], [5.366, 3.873, 5.846], [5.168, 5.129, 11.811], [0.922, 7.451, 7.615], [5.069, 2.09, 12.016], [5.308, 5.41, 10.244], [9.201, 5.213, 8.263], [2.498, 5.123, 12.435], [3.901, 5.984, 12.372], [3.167, 1.871, 7.714], [7.318, 8.254, 6.38], [9.706, 2.446, 24.025], [8.351, 9.45, 25.486], [3.1, 5.946, 25.496], [8.35, 5.946, 25.487], [9.718, 5.945, 24.018], [7.049, 4.194, 25.125], [9.718, 9.448, 24.017], [9.929, 4.254, 19.877], [0.336, 1.143, 19.04], [3.978, 0.648, 19.999], [1.804, 7.696, 25.126], [7.055, 7.697, 25.117], [9.591, 6.026, 21.841], [8.292, 0.71, 23.535], [5.901, 2.448, 25.554], [0.971, 3.09, 18.887], [8.231, 7.608, 21.472], [3.042, 4.189, 23.544], [9.358, 7.593, 19.689], [1.796, 0.698, 25.133], [9.131, 1.006, 17.104], [1.677, 9.563, 21.444], [7.28, 2.778, 20.645], [10.279, 9.426, 18.13], [5.231, 9.489, 20.044], [0.648, 2.446, 25.555], [5.571, 4.194, 23.741], [5.387, 2.261, 20.262], [3.0, 4.287, 21.364], [4.466, 5.947, 24.023], [0.322, 4.194, 23.742], [5.91, 5.952, 25.545], [2.004, 4.852, 19.458], [9.464, 2.365, 21.929], [3.055, 7.699, 23.541], [5.57, 0.7, 23.741], [4.454, 2.448, 24.032], [4.212, 2.445, 21.936], [2.653, 0.756, 21.488], [7.155, 5.667, 21.287], [5.912, 9.445, 25.547], [7.005, 9.594, 15.887], [5.581, 7.698, 23.729], [6.207, 9.084, 18.269], [7.049, 0.699, 25.124], [9.059, 9.447, 21.865], [4.466, 9.448, 24.025], [2.73, 6.834, 17.907], [3.092, 2.449, 25.514], [2.758, 7.856, 21.412], [8.293, 4.188, 23.536], [8.536, 4.142, 21.365], [0.659, 5.95, 25.549], [1.689, 7.503, 19.634], [3.1, 9.45, 25.497], [4.132, 7.718, 19.776], [0.322, 0.701, 23.742], [3.041, 0.71, 23.546], [5.511, 6.129, 20.178], [6.55, 4.749, 16.442], [1.797, 4.194, 25.132], [8.342, 2.448, 25.504], [4.263, 6.049, 21.864], [0.333, 7.697, 23.732], [3.926, 0.325, 17.418], [8.306, 7.699, 23.532], [8.299, 0.78, 21.369], [0.457, 6.038, 20.192], [1.846, 2.576, 20.933], [0.658, 9.444, 25.548], [4.69, 4.216, 20.15], [1.723, 5.966, 21.736], [5.313, 2.176, 18.237], [6.478, 8.047, 20.779], [6.375, 0.444, 20.93], [4.054, 1.928, 17.391], [4.691, 5.943, 17.942], [2.285, 5.599, 16.595], [9.677, 7.988, 18.205], [6.262, 7.25, 16.529], [7.845, 10.054, 13.192], [2.996, 10.03, 16.361], [6.894, 8.65, 16.978], [9.669, 0.428, 18.356], [4.219, 9.368, 21.884], [6.965, 5.955, 18.637], [10.25, 4.222, 14.377], [1.958, 3.605, 15.535], [0.126, 6.943, 17.72], [8.661, 3.129, 15.743], [2.796, 2.504, 18.086], [4.128, 2.433, 15.999], [8.363, 8.049, 17.403], [8.601, 0.226, 19.437], [3.969, 9.894, 15.148], [6.145, 5.859, 17.337], [2.923, 8.617, 16.984], [0.116, 3.384, 17.186]]}, "structure_after_r2SCAN": {"cell_angstrom": [10.5, 10.5, 31.0], "elements": "O Si O O O O Si O O O Si O O O Si O O Si O Si O Si O O O Si O Si Si O Si Si O O O O Si O O O O O Si O O O O O Si Si Si Si O O O O O O O O Si O O Si Si Si O O Si O Si O Hf O O O Hf Hf Hf O O O Hf Hf O O O Hf Hf O O Hf O O O O Hf O O Hf Hf Hf O O O O O O Hf O Hf O O O O O Hf O Hf Hf O Hf O Hf O O O O O O Hf O Hf O O O O O Hf Hf O O O O O O O P O O P O O P P P O O O La O La O O O O O P O O", "tags": "10101111011001011011101010001011110111000010000100101010010000010110110022222221112212211212111112211222112221112121212121212121221122121211121111111111111111111111111111", "positions_angstrom": [[5.016, 1.532, 13.501], [9.276, 6.598, 9.162], [0.036, 0.315, 13.056], [2.996, 5.014, 5.445], [6.527, 2.16, 11.35], [7.128, 7.866, 12.265], [10.331, 5.171, 12.98], [8.829, 1.119, 11.323], [1.563, 6.036, 7.176], [8.521, 6.302, 10.567], [8.975, 0.807, 12.941], [9.256, 2.443, 7.73], [2.486, 1.594, 9.17], [5.16, 9.515, 13.012], [8.118, 1.306, 7.619], [6.697, 10.072, 10.919], [2.59, 4.075, 13.506], [5.619, 5.34, 8.716], [1.809, 10.293, 11.028], [3.015, 0.449, 10.174], [4.675, 3.675, 12.039], [3.418, 9.474, 7.699], [1.211, 2.192, 11.53], [8.483, 7.932, 8.644], [2.638, 0.49, 13.308], [4.455, 5.193, 6.148], [5.246, 6.572, 5.786], [1.819, 4.564, 6.513], [4.188, 0.149, 13.69], [4.248, 5.209, 7.806], [1.378, 0.741, 12.274], [0.925, 3.576, 10.679], [1.184, 6.085, 12.785], [10.23, 4.253, 11.605], [0.328, 7.123, 9.109], [6.651, 5.4, 12.407], [6.688, 9.398, 12.401], [2.216, 4.547, 10.895], [0.644, 3.569, 9.017], [4.739, 2.2, 7.862], [10.146, 8.079, 6.734], [4.772, 8.794, 7.123], [7.846, 6.451, 12.036], [6.522, 4.073, 8.197], [7.016, 1.912, 6.585], [3.622, 9.763, 9.302], [6.17, 6.789, 8.244], [4.113, 1.175, 11.113], [5.922, 2.996, 7.106], [5.887, 7.631, 6.871], [7.378, 1.013, 10.605], [8.675, 8.676, 7.218], [1.884, 0.592, 16.264], [8.685, 10.321, 7.267], [8.722, 2.004, 13.982], [0.257, 4.085, 6.41], [2.465, 3.141, 7.034], [9.032, 6.146, 13.084], [2.119, 8.528, 7.552], [7.323, 1.287, 9.033], [10.026, 3.853, 7.863], [3.101, 0.407, 6.966], [5.366, 3.873, 5.846], [5.174, 5.174, 11.804], [0.922, 7.451, 7.615], [5.064, 2.143, 11.993], [5.33, 5.432, 10.243], [9.201, 5.213, 8.263], [2.51, 5.203, 12.375], [3.911, 6.056, 12.328], [3.167, 1.871, 7.714], [7.318, 8.254, 6.38], [9.78, 2.787, 24.139], [8.425, 9.791, 25.6], [3.174, 6.287, 25.61], [8.424, 6.286, 25.601], [9.792, 6.286, 24.133], [7.123, 4.534, 25.239], [9.792, 9.788, 24.131], [10.054, 4.573, 19.985], [0.549, 1.462, 19.114], [4.088, 0.978, 20.089], [1.878, 8.036, 25.24], [7.129, 8.037, 25.231], [9.696, 6.362, 21.952], [8.366, 1.051, 23.649], [5.975, 2.789, 25.668], [1.104, 3.427, 18.945], [8.33, 7.943, 21.583], [3.116, 4.529, 23.658], [9.44, 7.939, 19.805], [1.87, 1.039, 25.247], [9.313, 1.27, 17.207], [1.781, 9.906, 21.593], [7.384, 3.114, 20.755], [10.459, 9.724, 18.277], [5.338, 9.815, 20.148], [0.722, 2.787, 25.669], [5.645, 4.535, 23.855], [5.492, 2.599, 20.354], [3.088, 4.622, 21.463], [4.54, 6.287, 24.137], [0.396, 4.534, 23.856], [5.984, 6.292, 25.659], [2.128, 5.21, 19.544], [9.556, 2.707, 22.051], [3.128, 8.039, 23.655], [5.644, 1.041, 23.855], [4.528, 2.788, 24.146], [4.322, 2.762, 22.049], [2.774, 1.088, 21.585], [7.266, 6.005, 21.416], [5.985, 9.786, 25.661], [7.05, 9.926, 16.023], [5.655, 8.039, 23.843], [6.347, 9.352, 18.415], [7.123, 1.04, 25.238], [9.151, 9.785, 21.996], [4.539, 9.789, 24.139], [2.862, 7.152, 18.04], [3.166, 2.79, 25.628], [2.854, 8.194, 21.53], [8.367, 4.528, 23.651], [8.648, 4.474, 21.455], [0.733, 6.291, 25.664], [1.782, 7.859, 19.785], [3.174, 9.79, 25.611], [4.232, 8.051, 19.912], [0.396, 1.041, 23.856], [3.115, 1.051, 23.66], [5.623, 6.467, 20.311], [6.672, 5.034, 16.609], [1.871, 4.534, 25.246], [8.416, 2.789, 25.618], [4.358, 6.394, 21.989], [0.407, 8.038, 23.846], [4.098, 0.675, 17.473], [8.38, 8.039, 23.646], [8.403, 1.119, 21.469], [0.556, 6.375, 20.292], [1.962, 2.922, 21.057], [0.732, 9.784, 25.662], [4.796, 4.553, 20.288], [1.813, 6.283, 21.85], [5.434, 2.526, 18.338], [6.561, 8.384, 20.949], [6.493, 0.776, 21.005], [4.19, 2.277, 17.461], [4.84, 6.292, 18.094], [2.448, 5.992, 16.666], [9.799, 8.31, 18.325], [6.427, 7.541, 16.654], [7.857, 10.152, 13.244], [3.127, 10.339, 16.475], [7.011, 8.958, 17.094], [9.872, 0.731, 18.466], [4.313, 9.728, 22.0], [7.109, 6.274, 18.787], [10.365, 4.365, 14.403], [2.104, 3.977, 15.588], [0.228, 7.224, 17.888], [8.794, 3.282, 15.724], [2.937, 2.851, 18.172], [4.268, 2.798, 16.075], [8.514, 8.424, 17.494], [8.811, 0.585, 19.568], [4.051, 10.118, 15.246], [6.292, 6.164, 17.482], [3.059, 8.963, 17.178], [0.268, 3.695, 17.258]]}, "run_times": ["melt and quench of 2 cells with the learned potential PET-MAD, 64 runs (170 atoms): 2,454 to 5,757 s each on 4 vCPUs (AMD EPYC, Intel Xeon).", "r²SCAN relaxation, 128 runs (170 atoms): 108 to 1,222 s each on 16 vCPUs (AMD EPYC, Intel Xeon).", "HSE06 single point, 4 runs (170 atoms): 408 to 921 s each on 16 vCPUs (AMD EPYC, Intel Xeon)."]}